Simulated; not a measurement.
{"formula": "BaCa2Zn", "space_group": "P4/mmm", "property": "plasma frequency and Fermi velocity", "method": {"name": "r²SCAN", "program": "The DFT code and BoltzTraP2 26.3.1", "known_error": "In our tests on 28 metals, its plasma frequencies missed the measured ones by 13% in the median and were mostly too high, most of all in the magnets Fe and FeSn, at 1.7 and 2.6 times the measured."}, "notes": ["BoltzTraP2 interpolated the bands from 1197 irreducible k-points. The sums over the Fermi surface are at 300 K, without spin–orbit coupling. The plasma frequency is Drude's, unscreened. All electrons are taken to have one mean free path λ, which isn't calculated. Correlations that make electrons heavier are left out.", "These are the figures of the magnetic order that is given, and can change much with that order."], "caution": "The crystal's structure or ground state is in some doubt; see the notes after the results.", "values": {"plasma_frequency_eV": 2.92, "rms_fermi_velocity_1e5_m_per_s": 4.37, "resistivity_times_mean_free_path_1e-16_ohm_m2": 27.7, "lowest_plasma_frequency_eV": 1.25, "highest_plasma_frequency_eV": 3.46, "resistivity_times_mean_free_path_along_best_axis_1e-16_ohm_m2": 20.1, "resistivity_times_mean_free_path_along_worst_axis_1e-16_ohm_m2": 111}, "structure": {"cell": {"a": 3.798, "c": 10.403}, "sites": [["Ba", "1a", 0, 0, 0], ["Ca", "2h", 0.5, 0.5, 0.3311], ["Zn", "1b", 0, 0, 0.5]], "relaxed_in": "r²SCAN", "starting_structure": "a calculated one from the Alexandria database"}, "ground_state": {"method": "r²SCAN", "program": "dft", "energy_above_hull_meV_per_atom": 45, "magnetic_order": "antiferromagnetic"}, "notes_on_the_results": {"notes": ["The plasma frequency is 3.46 eV in the ab plane and 1.25 along c, with a root mean square of 2.92. On their own k-mesh, these sums have 0.64 states per eV and atom at the Fermi level.", "The resistivity times λ is 20.1 × 10⁻¹⁶ Ω m² in the ab plane and 111 along c, with a harmonic mean of 27.7.", "The remaining notes are on the crystal's structure and ground state.", "Only some starts reach its moments, and DFT often gives such a metal moments that the real one lacks, so this one's may not be real."]}, "run_times": {"this_property": ["r²SCAN single point with band energies, 9 runs (8 atoms, 784 k-points, spin-polarised): from 27 s (bands at 84 k-points) to 2.4 min (bands at 320 k-points) on 16 vCPUs, summing to 13 min.", "BoltzTraP2, band interpolation and Boltzmann transport, 5 runs (8 atoms): from 3 s (16 bands, 44 irreducible k-points) to 11 s (18 bands, 1,197 irreducible k-points) on 4 vCPUs (AMD EPYC), summing to 27 s.", "Together these used 3.6 vCPU-hours."]}}